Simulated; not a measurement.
{"formula": "MgHgSe2", "space_group": "P-4m2", "property": "point defect", "of": {"defect": "Se vacancy"}, "method": {"name": "r²SCAN+rVV10 supercell at one k-point, searched from several starting structures in PBEsol, corrected for its size, and set against HSE06's band edges", "program": "VASP 6.6.1, with our DFT code for the band edges and the permittivity, and pydefect 0.10.1 for the correction", "known_error": "Seven anion vacancies' levels were 0.6 eV from measured ones on average; formation energies were 0.5 eV off for Schottky and Frenkel pairs, nearly all in halides, and a like calculation of neutral oxygen vacancies was 0.8 eV off."}, "notes": ["Charges from +2 to −2 were calculated, in a supercell of 48 atoms whose images lie 11.3 Å apart. There, at one mean-value k-point, away from Γ, VASP relaxed 15 defect structures with PBEsol, and then, with r²SCAN+rVV10, the best at each charge that the defect held. A relaxation stops, often at its first step in the second functional, once it is predicted to gain under 4 meV more in the first or 8 meV in the second, and that gain is counted. One that runs out of steps may have up to 50 meV left. The size correction (after Kumagai and Oba) uses a static permittivity of 10.6 to 14.7 by axis.", "Only the nearest neighbours are listed, so longer bonds may be left out.", "The remaining notes are on the crystal's structure and ground state.", "Without spin–orbit coupling, a narrow gap in r²SCAN+rVV10 of a compound of Sb, Te, Hg or Tl can be too wide as well as too narrow."], "caution": "Some of these results are doubtful; see the notes after them.", "structure": {"cell": {"a": 4.298, "c": 5.941}, "sites": [["Mg", "1a", 0, 0, 0], ["Hg", "1c", 0.5, 0.5, 0.5], ["Se", "2g", 0, 0.5, 0.2355]], "relaxed_in": "r²SCAN+rVV10", "starting_structure": "a guess, made by putting other elements into a structure that a learned potential had relaxed, and scaling its cell"}, "values": {"host_band_gap_eV": 1.51, "stable_charges": [2, 0], "transition_levels": [{"charges": "+2/0", "above_valence_band_eV": 0.83, "below_conduction_band_eV": 0.68}], "formation_energy_with_fermi_level_at_valence_band_top_eV": {"+2": 0.15, "0": 1.81, "-1": 3.56, "-2": 5.03}, "formation_energy_with_fermi_level_in_mid_gap_eV": 1.66, "growth_for_these_energies": {"favours_the_defect": "most", "chemical_potentials_from_elements_at_0_K_eV": {"Se": -0.51}, "in_equilibrium_with": ["the phases into which the crystal would decompose, in its place", "elemental Hg", "solid HgSe from the Materials Project"]}, "opposite_growth": {"chemical_potentials_from_elements_at_0_K_eV": {"Se": -0.07}, "in_equilibrium_with": ["the phases into which the crystal would decompose, in its place", "solid MgSe from the Materials Project", "solid MgSe₂ from the Materials Project"], "adds_to_formation_energy_eV": 0.44}}, "ground_state": {"method": "r²SCAN+rVV10", "program": "our DFT code", "energy_above_hull_meV_per_atom": 37, "magnetic_order": "none"}, "notes_on_the_results": {"notes": ["Aligned by the mean electrostatic potential, HSE06's valence-band top lies 0.28 eV below r²SCAN+rVV10's, and its conduction-band bottom 0.21 eV above r²SCAN+rVV10's, whose gap is 1.02 eV with the supercell's settings. These values leave out spin–orbit coupling, which narrows the ground state's gap by 0.10 eV. Unless it is said below, a deep level stays put while those edges move, so its depth changes by that edge's shift.", "The level (+2/0) takes more than one electron at once (negative U), and there the charge +1 lies 0.52 eV higher with its electron self-trapped (and its self-interaction taken out). No negative state was found to be stable in the gap (though the crossing (0/−2) lies only 0.10 eV inside the conduction band).", "At a charge of +2, its 2 nearest Mg (at first 2.56 Å away) move about 0.6 Å outwards, and its 2 nearest Hg (at first 2.66 Å away) move about 0.65 Å outwards. At a charge of 0, its 2 nearest Mg (at first 2.56 Å away) move about 0.2 Å outwards, and its 2 nearest Hg (at first 2.66 Å away) move about 0.85 Å inwards.", "At a charge of −2 it or the atoms near it can rearrange, but the best such structure that was found misses being stable by 0.20 eV where it comes nearest: one Hg atom nearby moves 1.4 Å towards the site, and then has 1 Mg at 2.74 Å, 2 Se at 2.97 to 3.01 Å and 1 Hg at 3.17 Å, while one other Hg atom moves 1.4 Å towards the site.", "These energies put the crystal 37 meV per atom above its competing phases of other formulas, so it is taken as level with them, which narrows the chemical potentials' range or fixes them.", "These further numbers aren't settled. The distortion that traps the electron costs 1.13 eV, so that its light would peak at 0.22 eV.", "With the Fermi level at the valence-band top, the formation energy is 1.50 eV at a charge of +1. By these runs that charge is never stable.", "Another form of this crystal is 2 meV per atom lower, so this one may be unstable to a distortion that this supercell can't hold."]}, "run_times": {"this_property": ["Our DFT code, r²SCAN single point, 2 runs (4 atoms): 6 s (96 k-points) and 11 s (360 k-points) on 4 vCPUs (AMD EPYC).", "Our DFT code, r²SCAN single point with band energies, 2 runs (4 atoms, 96 k-points): 6 s (bands at 3 k-points) and 12 s (bands at 78 k-points) on 4 vCPUs (AMD EPYC).", "Our DFT code, HSE06 single point with band energies (4 atoms, 245 k-points, bands at 3 k-points): 43 s on 16 vCPUs (AMD EPYC).", "Our DFT code, r²SCAN single point with band energies (4 atoms, 245 k-points, bands at 4 k-points): 6 s on 4 vCPUs (AMD EPYC).", "Our DFT code, r²SCAN DFPT Γ-point phonons, permittivity and Born charges with their ground state (4 atoms, 192 k-points, 800-point k-mesh for the density and further k-points of its own for the field's response): 79 s on 4 vCPUs (AMD EPYC).", "Our DFT code, r²SCAN DFPT Γ-point phonons with their ground state (4 atoms, 768 k-points): 23 s on 16 vCPUs (AMD EPYC).", "pydefect, finite-size charge corrections, 18 runs: 2 to 4 s each on 4 vCPUs, summing to 45 s.", "Its runs, timed or not, include those on the perfect crystal, and any on an element, but not those behind its hull of competing phases."]}}